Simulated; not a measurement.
{"formula": "C7H10B2O5", "space_group": "P-1", "property": "relaxed structure and formation energy", "method": {"name": "r²SCAN+rVV10", "program": "dft", "known_error": "On molecular and organic crystals with hydrogen in our tests, none with a Hubbard U, it put 14 formation energies 0.1 eV per atom below their measured enthalpies, and made volumes 5% too small, on average. Its competing phases and elements may have used any of our builds. Put on one zero, their energies agreed within 0.13 meV per atom in nine of ten, but about one magnetic run in fifty ended in another state."}, "notes": ["The hull is built from a list of measured and predicted phases of these elements, in the same method. Most of those were relaxed by a learned potential and then loosely by DFT, which in a few left the potential's cell as it was.", "The formation energy leaves out zero-point energy, which matters with so much hydrogen.", "The cohesive energy is relative to free atoms, and not to free molecules.", "An organic compound can lie far above the hull and still keep, since its bonds change only over high barriers.", "The groups are judged by their atoms' distances, and leave out bonds to metals.", "A label such as C1 counts that element's sites, in the structure's order.", "The formation energy is relative to graphite, H₂ molecules, α-rhombohedral B and O₂ molecules.", "Our list of phases has no other structure of this formula, so none was compared.", "In a crystal of molecules, the gap in r²SCAN+rVV10 was typically 35 to 45% narrower than by G₀W₀ in our tests."], "structure": {"cell": {"a": 4.961, "b": 7.542, "c": 12.198, "alpha": 77.94, "beta": 80.51, "gamma": 77.41}, "sites": [["C", "2i", 0.0438, 0.0199, 0.2955], ["C", "2i", 0.0696, 0.8726, 0.2392], ["C", "2i", 0.1002, 0.1282, 0.8417], ["C", "2i", 0.163, 0.8255, 0.7332], ["C", "2i", 0.1739, 0.5678, 0.3413], ["C", "2i", 0.3056, 0.9705, 0.8656], ["C", "2i", 0.3365, 0.8197, 0.8127], ["H", "2i", 0.0155, 0.5248, 0.3058], ["H", "2i", 0.0873, 0.6092, 0.4226], ["H", "2i", 0.1885, 0.7101, 0.6897], ["H", "2i", 0.2389, 0.4176, 0.9951], ["H", "2i", 0.3076, 0.1455, 0.5], ["H", "2i", 0.3491, 0.4532, 0.3518], ["H", "2i", 0.3447, 0.633, 0.0932], ["H", "2i", 0.443, 0.9653, 0.9272], ["H", "2i", 0.4661, 0.7891, 0.3581], ["H", "2i", 0.4979, 0.6999, 0.8328], ["B", "2i", 0.0639, 0.2913, 0.9072], ["B", "2i", 0.2296, 0.016, 0.3885], ["O", "2i", 0.175, 0.1582, 0.4459], ["O", "2i", 0.1874, 0.5928, 0.0737], ["O", "2i", 0.2772, 0.718, 0.265], ["O", "2i", 0.2866, 0.3208, 0.9484], ["O", "2i", 0.4481, 0.8715, 0.4118]], "relaxed_in": "r²SCAN+rVV10", "before_relaxation": {"source": "a measured one from the Crystallography Open Database", "space_group": "P-1", "cell": {"a": 5.026, "b": 7.648, "c": 12.454, "alpha": 79.01, "beta": 81.9, "gamma": 77.25}, "sites": [["C", "2i", 0.0415, 0.0137, 0.2968], ["C", "2i", 0.0652, 0.8677, 0.2412], ["C", "2i", 0.1022, 0.1324, 0.84], ["C", "2i", 0.1615, 0.8331, 0.7321], ["C", "2i", 0.1659, 0.5673, 0.3405], ["C", "2i", 0.3041, 0.9761, 0.864], ["C", "2i", 0.3335, 0.8268, 0.8115], ["H", "2i", 0.019, 0.529, 0.31], ["H", "2i", 0.086, 0.6033, 0.4132], ["H", "2i", 0.189, 0.7297, 0.6947], ["H", "2i", 0.239, 0.409, 0.9885], ["H", "2i", 0.285, 0.14, 0.4942], ["H", "2i", 0.322, 0.4681, 0.349], ["H", "2i", 0.322, 0.6297, 0.0953], ["H", "2i", 0.422, 0.9712, 0.9208], ["H", "2i", 0.468, 0.793, 0.3674], ["H", "2i", 0.479, 0.719, 0.8312], ["B", "2i", 0.0649, 0.2939, 0.906], ["B", "2i", 0.2297, 0.0115, 0.3885], ["O", "2i", 0.1756, 0.1537, 0.4441], ["O", "2i", 0.1838, 0.5947, 0.0733], ["O", "2i", 0.2702, 0.7128, 0.2677], ["O", "2i", 0.2869, 0.3233, 0.9463], ["O", "2i", 0.448, 0.8708, 0.4117]]}}, "values": {"formation_energy_eV_per_atom": -0.69, "energy_above_hull_meV_per_atom": 207, "cohesive_energy_eV_per_atom": 5.03, "band_gap_eV": 3.85, "gap_is_direct": false, "least_direct_gap_eV": 3.87, "density_g_per_cm3": 1.5, "volume_Å3_per_atom": 9.0, "magnetic_order": "none", "covalent_groups_of_non_metals_per_formula_unit": {"C7H10B2O5": 1}, "dimensions_of_bonding": 0, "is_polar": false, "nearest_neighbours_Å": {"H–O": 0.97, "C–H": 1.08, "B–O": 1.36, "C–C": 1.39, "C–O": 1.4}, "neighbours": {"C1 and C3": "2 C at 1.40 Å (117° apart) and 1 B at 1.57 Å", "C2": "1 O at 1.40 Å and 2 C at 1.40 Å", "C4, C6 and C7": "1 H at 1.08 Å and 2 C at 1.39 to 1.40 Å (C–C–C 120 to 122°)", "C5": "3 H at 1.09 Å and 1 O at 1.44 Å", "H1, H2, H3, H6, H8 and H10": "1 C at 1.08 to 1.09 Å", "H4 and H5": "1 O at 0.98 Å, facing 1 O at 1.72 to 1.74 Å (O–H···O 174 to 177°)", "H7 and H9": "1 O at 0.97 to 0.98 Å, facing 1 O at 1.81 to 1.90 Å (O–H···O 143 to 148°)", "B1 and B2": "2 O at 1.36 to 1.38 Å (118 to 120° apart) and 1 C at 1.57 Å", "O1, O2, O4 and O5": "1 H at 0.97 to 0.98 Å and 1 B at 1.36 to 1.38 Å", "O3": "2 C at 1.40 and 1.44 Å (113° apart)"}, "lowest_mixture_of_other_formulas": [{"formula": "CH4", "space_group": "I-43m", "share_of_atoms": 0.312, "formation_energy_eV_per_atom": -0.258, "structure_is_from": "the Materials Project"}, {"formula": "H3BO3", "space_group": "P3_2", "share_of_atoms": 0.292, "formation_energy_eV_per_atom": -1.633, "structure_is_from": "the Materials Project"}, {"formula": "C", "share_of_atoms": 0.229}, {"formula": "HBO2", "space_group": "P2_1/c", "share_of_atoms": 0.167, "formation_energy_eV_per_atom": -2.038, "structure_is_from": "the Materials Project"}], "energy_above_that_mixture_meV_per_atom": 207}, "measured": ["Measured at 100 K: a = 5.026 Å, b = 7.648 Å, c = 12.454 Å, α = 79.01°, β = 81.90° and γ = 77.25° (Acta Crystallographica E, 2008; COD 2217611). The relaxed volume is 5.2% smaller. In the measured cell, the relaxed fractional coordinates put every atom but H within 0.07 Å of its measured place, and every H within 0.18 Å. A measured place of H is often rough, above all where it was found with X-rays, which hardly see H and put it too near the atom that it is bonded to.", "Measured: volume 9.50 Å³/atom (100 K, diffraction)."], "notes_on_the_results": {"notes": ["DFT reaches this structure both by itself and after a learned potential has taken the relaxation's first steps. No distortion of lower symmetry was looked for, except any that an order of spins or orbitals brings, so the crystal may be unstable against one.", "Its volume ends 5% smaller than in the measured structure from which it began. The calculation leaves out thermal and zero-point expansion.", "The strongest bonds, judged by their lengths, form separate C₇H₁₀B₂O₅ groups, and the shortest contact between those is H–O at 1.72 Å. Between atoms other than H it is O–O at 2.70 Å.", "No moments survive from a start with parallel spins.", "The band gap is indirect, from the zone-boundary point k = (0.5, 0.5, 0.5) to the zone-boundary point k = (0.5, 0, 0.5). The least direct gap lies at the zone-boundary point k = (0.5, 0, 0.5). Here k is in the reciprocal axes of the conventional cell."]}, "run_times": {"relaxation_and_ground_state": ["The learned potential PET-MAD, first guess at the structure, which DFT may not use (48 atoms): 29 s on 4 vCPUs (Intel Xeon).", "r²SCAN+rVV10 single point, 2 runs (48 atoms, 24 k-points, spin-polarised): 9 to 12 s each on 16 vCPUs (AMD EPYC).", "r²SCAN+rVV10 relaxation, 5 runs (48 atoms): from 9 s (24 k-points, 2 steps) to 27 s (24 k-points, 14 steps) on 16 vCPUs (AMD EPYC), summing to 81 s.", "r²SCAN+rVV10 single point with band energies, 2 runs (48 atoms, 24 k-points): 15 s (bands at 115 k-points) and 16 s (bands at 54 k-points) on 16 vCPUs (AMD EPYC).", "Together these used 37 vCPU-minutes."]}}